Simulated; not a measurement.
{"material": "amorphous Si₉₅Ba₅ oxynitride with 19% N", "nominal_atomic_percent": {"Ba": 1.8, "N": 12.17, "O": 51.87, "Si": 34.16}, "how_its_cells_were_made": "The learned potential PET-MAD-S 1.6 cooled 6 melts of about 99 atoms (starting temperature 4000 to 4500 K) at 89 to 99 K/ps, with its pressure corrected to DFT's, to 45% of their starting temperature, and then to 300 K in a few ps. VASP, in r²SCAN+rVV10 without spin, then relaxed each glass's atoms and volume at 0 K. Springs kept the hot anions from pairing. So fast a quench leaves more disorder than a real glass has, and the composition may really crystallise or unmix.", "cell": "Number 3 of 6. One cell's values scatter about the glass's.", "atoms_in_the_cell": {"Ba": 1, "N": 12, "O": 51, "Si": 34}, "structure": {"method": "A learned potential's quench, last relaxed in r²SCAN+rVV10 by our DFT code.", "cubic_cell_side_angstrom": 11.179, "positions_angstrom": {"Ba": [[7.69, 8.22, 4.85]], "N": [[2.39, 8.31, 3.81], [3.26, 4.65, 4.57], [6.42, 7.59, 7.03], [4.56, 10.16, 4.02], [5.13, 7.55, 0.57], [3.41, 1.74, 3.46], [10.49, 10.6, 9.21], [0.34, 1.3, 6.99], [2.17, 10.99, 5.07], [7.82, 5.22, 7.9], [9.73, 5.64, 0.97], [5.13, 4.61, 0.57]], "O": [[1.29, 3.59, 6.01], [4.91, 5.54, 8.07], [6.36, 8.81, 2.65], [8.22, 0.89, 9.57], [10.51, 8.21, 0.99], [0.08, 9.68, 4.07], [6.9, 0.13, 3.29], [9.45, 4.55, 3.92], [9.81, 2.64, 2.21], [10.57, 2.31, 4.72], [3.42, 1.18, 0.76], [7.04, 0.27, 5.89], [4.11, 8.0, 8.51], [9.2, 6.2, 5.75], [3.47, 6.06, 10.23], [2.09, 10.71, 2.47], [5.92, 5.23, 5.7], [9.56, 4.18, 9.85], [5.21, 4.16, 3.29], [8.05, 2.27, 4.23], [10.13, 6.97, 3.32], [1.02, 6.12, 1.8], [9.0, 9.37, 2.65], [10.37, 1.44, 11.09], [7.56, 4.03, 1.72], [4.82, 7.0, 4.08], [9.13, 11.0, 4.6], [7.56, 5.58, 10.69], [9.95, 3.75, 6.79], [9.06, 10.48, 0.28], [4.52, 1.0, 5.94], [0.93, 4.08, 3.4], [0.58, 8.08, 8.99], [5.7, 2.19, 1.69], [10.59, 6.07, 7.82], [0.48, 5.77, 10.12], [7.08, 3.23, 9.65], [0.53, 5.87, 5.09], [5.35, 10.79, 1.34], [5.42, 10.14, 7.49], [0.49, 3.9, 0.6], [2.88, 3.98, 1.94], [7.32, 6.51, 2.09], [1.15, 1.85, 1.76], [5.67, 1.15, 10.44], [2.16, 6.18, 8.05], [4.04, 8.48, 6.03], [1.13, 9.87, 7.24], [10.5, 0.22, 2.27], [6.14, 1.47, 7.96], [7.81, 8.34, 0.49]], "Si": [[1.7, 9.79, 3.8], [9.38, 5.25, 7.12], [9.56, 0.27, 10.26], [10.2, 5.86, 4.49], [5.04, 1.07, 0.72], [4.64, 6.08, 0.16], [5.74, 0.4, 6.85], [10.62, 4.82, 10.91], [0.28, 9.57, 8.58], [5.95, 3.79, 1.67], [3.89, 8.43, 4.42], [3.67, 6.45, 8.68], [2.5, 1.04, 2.08], [10.76, 1.58, 1.46], [0.7, 6.48, 8.7], [5.07, 8.54, 7.29], [6.53, 7.8, 1.36], [7.97, 4.55, 9.5], [3.72, 0.41, 4.64], [10.01, 10.4, 3.38], [5.73, 10.3, 2.81], [7.76, 0.71, 4.52], [11.11, 2.7, 6.22], [1.56, 4.63, 4.83], [1.18, 0.09, 6.4], [9.12, 9.09, 1.02], [6.81, 1.66, 9.42], [6.28, 5.94, 7.21], [8.05, 5.45, 1.08], [10.7, 6.79, 1.78], [1.33, 4.5, 1.87], [9.46, 2.95, 3.75], [3.6, 3.46, 3.32], [4.81, 5.43, 4.53]]}}, "density": {"method": "The volume that VASP's r²SCAN+rVV10 gave after the learned potential's quench.", "known_error": "It was 4% from the measured density (root mean square) in 45 oxide glasses and dense films.", "g_per_cm3": 2.47}, "thermal_conductivity": {"method": "Calculated by the harmonic theory of Allen and Feldman, in r²SCAN+rVV10 without spin, by our plane-wave PAW DFT code. That relaxed the cell's atoms again at its volume, to 0.003 eV/Å, and found its force constants by perturbation theory, at 500 eV and Γ. They were interpolated to 4×4×4 wavevectors, with the long-ranged forces of the Born charges. A mode's diffusivity sums its couplings to the others by the heat flux, and we gave that sum's delta function a Gaussian's standard deviation of 1.6 meV, which is four spacings of the lower half of the modes. The modes have Bose–Einstein statistics, and the structure is frozen at every temperature. Anharmonicity, the long free paths of sound waves, any electrons' heat and a film's interfaces are left out.", "known_error": "It usually reads low, and it failed its check on films. For about 55 bulk oxide glasses at room temperature, it gave a median 0.8 of the measured value, and 0.65 to 1.1 for eight in ten. About a quarter of those were measured as diffusivities, which we multiplied by our own heat capacities. For 19 oxide and nitride films the median was 0.8 too, but that range was 0.5 to 1.6, and it predicted the changes between one laboratory's films no better than assuming none. In–Zn and In–Ga–Zn oxides read 0.45 to 0.75, and no oxide of Hf or Zr could be checked. Other temperatures are nearly unchecked, and the cold values can be much lower still, as Si₃N₄'s was at 100 K.", "at_300_k_w_per_m_k": 0.889, "along_x_y_and_z_at_300_k_w_per_m_k": [0.923, 0.876, 0.867], "by_temperature_w_per_m_k": {"100 K": 0.398, "150 K": 0.584, "200 K": 0.717, "250 K": 0.815, "300 K": 0.889, "400 K": 0.99, "500 K": 1.05, "600 K": 1.09}}, "dielectric_response": {"method": "Perturbation theory in r²SCAN+rVV10 by our DFT code, on a shifted 2×2×2 mesh, with the ions' part from the harmonic modes at Γ. One soft mode can dominate that part in a cell.", "known_error": "These weren't themselves checked against measurements. In 356 oxide cells both constants were a median 2% above those of a method in VASP, whose static constant erred by about 25% against measured oxides. That one was 1.6 to 1.8 times too high for five of nine films with much La or Zr, and only 0.4 to 0.6 of the four highest measured constants, those of Nb₂O₅, SrTa₂O₆, LaLuO₃ and a bismuth borate.", "electronic_dielectric_constant": 2.48, "static_dielectric_constant": 5.25, "mean_born_charges_e": {"Ba": 2.61, "N": -1.91, "O": -1.7, "Si": 3.15}}, "run_times": ["r²SCAN+rVV10 relaxation, perturbation theory with a field and Allen–Feldman sums in our DFT code (98 atoms): 362 s on 16 vCPUs (AMD EPYC)."]}